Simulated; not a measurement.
{"formula": "Ba3TiNb4O15", "space_group": "P4bm", "property": "electric field gradients and quadrupole couplings", "method": {"name": "r²SCAN", "program": "dft", "known_error": "In our tests on 74 crystals, 83 quadrupole couplings of various elements lay typically 10% from the measured ones, and within 25% four times in five, though small ones can be far off."}, "notes": ["The gradients are for atoms at rest. Vzz is the tensor's principal value of largest size. A coupling is the size of eQVzz/h, for the isotope's tabulated quadrupole moment Q (Stone, IAEA, INDC(NDS)-0833, 2021). A site's number counts its element's sites in the structure's order.", "The remaining notes are on the crystal's structure and ground state.", "The gap in r²SCAN is typically 20 to 30% too narrow, by our tests."], "caution": "Some of these results are doubtful; see the notes after them.", "values": {"sites": {"Ba1": {"Vzz_1e21_V_per_m2": 0.64, "asymmetry": 0.0, "isotope": "137Ba", "quadrupole_coupling_size_MHz": 3.67, "highest_NQR_line_MHz": 1.83}, "Ba2": {"Vzz_1e21_V_per_m2": 10.0, "asymmetry": 0.57, "isotope": "137Ba", "quadrupole_coupling_size_MHz": 57.3, "highest_NQR_line_MHz": 30.2}, "Ti": {"Vzz_1e21_V_per_m2": -1.1, "asymmetry": 1.0, "isotope": "49Ti", "quadrupole_coupling_size_MHz": 6.57, "highest_NQR_line_MHz": 1.26}, "Nb": {"Vzz_1e21_V_per_m2": -4.64, "asymmetry": 0.54, "Vzz_axis": "at 75° to its shortest bond (to O)", "isotope": "93Nb", "quadrupole_coupling_size_MHz": 35.9, "highest_NQR_line_MHz": 5.85}, "O1": {"Vzz_1e21_V_per_m2": 1.36, "asymmetry": 0.49, "isotope": "17O", "quadrupole_coupling_size_MHz": 0.839, "highest_NQR_line_MHz": 0.241}, "O2": {"Vzz_1e21_V_per_m2": -1.89, "asymmetry": 0.83, "isotope": "17O", "quadrupole_coupling_size_MHz": 1.17, "highest_NQR_line_MHz": 0.318}, "O3": {"Vzz_1e21_V_per_m2": 1.53, "asymmetry": 0.95, "isotope": "17O", "quadrupole_coupling_size_MHz": 0.945, "highest_NQR_line_MHz": 0.252}, "O4": {"Vzz_1e21_V_per_m2": 2.44, "asymmetry": 0.25, "isotope": "17O", "quadrupole_coupling_size_MHz": 1.51, "highest_NQR_line_MHz": 0.447}, "O5": {"Vzz_1e21_V_per_m2": -1.29, "asymmetry": 0.85, "isotope": "17O", "quadrupole_coupling_size_MHz": 0.799, "highest_NQR_line_MHz": 0.216}}}, "structure": {"cell": {"a": 12.54, "c": 4.039}, "sites": [["Ba", "2a", 0, 0, 0], ["Ba", "4c", 0.1658, 0.6658, 0.0081], ["Ti", "2b", 0.5, 0, 0.5397], ["Nb", "8d", 0.0737, 0.217, 0.5176], ["O", "2b", 0.5, 0, 0.9691], ["O", "4c", 0.2803, 0.7803, 0.4802], ["O", "8d", 0.0057, 0.6553, 0.4801], ["O", "8d", 0.0667, 0.8589, 0.4799], ["O", "8d", 0.0787, 0.2076, 0.9796]], "relaxed_in": "r²SCAN", "starting_structure": "a calculated one from the Alexandria database"}, "ground_state": {"method": "r²SCAN", "program": "dft", "energy_above_hull_meV_per_atom": 12, "magnetic_order": "none"}, "notes_on_the_results": {"notes": ["By Löwdin's projections, Nb's d orbitals hold 3.03 electrons, and dxy + dx²−y² − (dxz + dyz)/2 − dz² is −0.02, with z along the axis of Vzz. These counts move charge from anions to cations, so they compare only between sites with like neighbours, and to about 0.03 electron. A positive imbalance makes Vzz more positive, but uneven p orbitals, which aren't counted, often outweigh it.", "Where the asymmetry is near 1, Vzz's sign and axis say little."]}, "run_times": {"this_property": ["r²SCAN single point with electric field gradients (46 atoms, 81 k-points): 30 s on 16 vCPUs (AMD EPYC).", "r²SCAN single point (46 atoms, 81 k-points): 39 s on 16 vCPUs (AMD EPYC).", "Together these used 18 vCPU-minutes."]}}